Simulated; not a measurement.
{"formula": "Co2VGa", "space_group": "Fm-3m", "property": "pair of antisites", "of": {"defect": "Ga and V on each other's sites", "charge": 0}, "method": {"name": "r²SCAN supercell, relaxed in a fixed cell", "program": "dft", "known_error": "It wasn't checked against measurement; in our tests larger cells changed it by up to 0.52 eV, and may change it by more where the two atoms aren't neighbours or leave their sites."}, "notes": ["Two nearby atoms of unlike elements, from among Co, Ga and V, were exchanged in a ferromagnetic supercell of 64 atoms that repeats every 9.9 Å, and all atoms were relaxed in the fixed cell.", "The remaining notes are on the crystal's structure and ground state.", "r²SCAN can give a metal moments that are too large, or that the real one lacks, and can choose the wrong order."], "values": {"energy_to_exchange_two_nearby_atoms_eV": 1.39}, "structure": {"cell": {"a": 5.718}, "sites": [["Co", "8c", 0.25, 0.25, 0.25], ["V", "4a", 0, 0, 0], ["Ga", "4b", 0.5, 0.5, 0.5]], "relaxed_in": "r²SCAN", "starting_structure": "a measured one from the Crystallography Open Database"}, "ground_state": {"method": "r²SCAN", "program": "dft", "energy_above_hull_meV_per_atom": 0, "magnetic_order": "ferromagnetic"}, "notes_on_the_results": {"notes": ["The cheapest pair is Ga–V (2.86 Å), whose exchange takes 1.39 eV.", "The mean distance to the atoms that were nearest to each site goes from 2.48 to 2.43 Å with V on Ga's site (8 Co) and from 2.48 to 2.50 Å with Ga on V's site (8 Co).", "A learned potential (PET-OMat) gave DFT its first guesses, and found no other low minimum by pushing the atoms around this pair, leaving aside any in which it goes back. Also relaxed: Co–V (2.48 Å), 0.30 eV higher. That comparison is only on the relaxation's coarser k-points. A further pair was relaxed only with that potential, which puts Co–Ga (2.48 Å) higher, though it can misrank them."]}, "run_times": {"this_property": ["The learned potential PET-OMat, relaxations of a supercell with an antisite pair (64 atoms, 3 defect positions): 28 s on 16 vCPUs (AMD EPYC).", "r²SCAN relaxation in a fixed cell, 3 runs (64 atoms, 3×3×3 k-mesh, spin-polarised): from 79 s (4 steps) to 2.6 min (6 steps) on 16 vCPUs (AMD EPYC), summing to 5.6 min.", "r²SCAN single point, 5 runs (64 atoms, spin-polarised): from 61 s (3×3×3 k-mesh) to 4.8 min (6×6×6 k-mesh) on 16 vCPUs (AMD EPYC), summing to 9.4 min.", "r²SCAN single point, 2 runs (4 atoms, spin-polarised): 7 s (432 k-points) and 15 s (3,456 k-points) on 4 vCPUs (AMD EPYC).", "Together these used 4.2 vCPU-hours.", "Its runs, timed or not, include those on the perfect crystal."]}}